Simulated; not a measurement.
{"title": "The residual resistivity of Al3Nb (D022) with Al on sites of Nb, 6.2 for each 100 of all its sites, which is 25% of its Nb sites", "composition, at.%": {"Al": 81.2, "Nb": 18.8}, "the perfect crystal": "Al3Nb (D022), I4/mmm (139)", "series": ["The residual resistivity of Al3Nb (D022) with Al on sites of Nb", "The residual resistivity of Al3Nb (D022) with defects, about 6 for each 100 of all the crystal's sites", "The residual resistivity of aluminides with Al on sites of the other element, about 6 for each 100 of all the crystal's sites"], "method": "The Kubo–Greenwood formula, summed by our own script on the levels and velocities of plane-wave PAW DFT in VASP 6.6.1, in r²SCAN, PBEsol and LDA, all on structures that PBEsol relaxed at 400 eV on 2×2×2 k-points. Each method has one self-consistent run on each cell, on 8 other inequivalent k-points, at 400 eV, with a Gaussian smearing of 0.1 eV and the PBE PAW datasets Al and Nb_pv. The runs have no spin, and no moments were tried. A periodic cell conducts perfectly by itself, so each one's conductivity, as a mean over directions, was summed with an added scattering rate η of 0.1 to 0.5 eV (a Lorentzian's half width), and fitted to 1/(ρ + aη) + cη. The result is the cells' mean ρ, and the extrapolation is our own. The atoms are at rest, so it leaves out phonons, as well as grain boundaries, surfaces, spin–orbit coupling and localisation beyond the cell.", "structures found by": "Three supercells of different shapes each had 144 Al and 48 Nb sites. In each, 12 random Nb atoms were replaced by Al. Each cell was shaken and relaxed on the learned potential PET-MAD, and PBEsol then relaxed its atoms and its cell. The disorder is frozen in, and wasn't annealed. We didn't calculate whether the crystal would hold so much, or would hold it in this form, so a real film may instead have other defects, clusters or a second phase.", "our tests": "We compared about 680 of our results with about 3 defects for each 100 sites, in PBEsol, with the dilute limit by another method and program, which they needn't match exactly. In hosts with ample carriers, about 530 defects with no spin gave a median of 0.99 times that limit, with four fifths between 0.78 and 1.22 times, and all between 0.3 and 2.5. Another 70 weak scatterers, whose limit is under 5 µΩ·cm, gave 0.8 to 2.3 times, and 34 that were run with spin 0.2 to 1.9. In semimetals and other hosts with few carriers, 46 gave 0.1 to 3.3 times. That leaves out the cases that we call unresolved and ten whose guests lay in another place, and no larger amount was compared. The functionals share these errors, so their spread is no bound on them.", "lab check": "This method narrowly passed its lab check on crystals. r²SCAN (or PBEsol, for three with moments) was off by a factor of 1.32 on average, where our limit for passing is 1.35, against the measured residual resistivities of 21 crystals with 2 to 26% of vacancies or solutes. It gave 0.6 to 1.3 times the measured value, but 3.5 times for one nitride whose perfect crystal is unstable. It put in the right order all ten pairs that differ only in amount, and whose measured values differ by over 20%. None had interstitials or exchanged atoms, and none was of NiAl, TiN, Ru, Mo, Rh or Ir.", "doubts": ["The perfect crystal should give zero, but gives 37 µΩ·cm in r²SCAN, 58 µΩ·cm in PBEsol and 57 µΩ·cm in LDA, as the fit can take low transitions between a crystal's own bands for scattering. This value may be too high by about as much.", "Some of these results are doubtful; see the notes after them."], "results": {"r²SCAN": {"the residual resistivity, in µΩ·cm": 232, "the same from each cell alone, µΩ·cm": [214, 256, 225], "the same from η of 0.2 to 0.6 eV, µΩ·cm": 237, "the same for the perfect crystal, which should give zero, µΩ·cm": 36.5, "states at the Fermi level, per eV and atom": 0.27, "the perfect crystal's states there": 0.14}, "PBEsol": {"the residual resistivity, in µΩ·cm": 227, "the same from each cell alone, µΩ·cm": [212, 248, 221], "the same from η of 0.2 to 0.6 eV, µΩ·cm": 230, "the same for the perfect crystal, which should give zero, µΩ·cm": 58.0, "states at the Fermi level, per eV and atom": 0.29, "the perfect crystal's states there": 0.15}, "LDA": {"the residual resistivity, in µΩ·cm": 228, "the same from each cell alone, µΩ·cm": [213, 248, 222], "the same from η of 0.2 to 0.6 eV, µΩ·cm": 230, "the same for the perfect crystal, which should give zero, µΩ·cm": 56.7, "states at the Fermi level, per eV and atom": 0.29, "the perfect crystal's states there": 0.15}}, "the methods' range, as % of their mean": 2, "the resistivity over the number of defects for each 100 of all the sites, µΩ·cm": {"r²SCAN": 37, "PBEsol": 36, "LDA": 36}, "each element's rough share of the states at the Fermi level within the atoms' spheres, in r²SCAN, %": {"Al": 28, "Nb": 72}, "the relaxed cells, in PBEsol": {"density, g/cm³": 4.11, "the perfect crystal's density, g/cm³": 4.6, "swelling over the perfect crystal with as many sites, % by volume (unsure by 0.5 points or more)": 1.4, "the largest principal strain of any cell against the perfect crystal, at equal volumes, % (unsure by up to 2 points)": 2.1, "rms move of the atoms from their sites, Å": 0.07, "shortest and typical distance from an atom of the first element to the nearest of the second, Å": {"Nb–Nb": [3.71, 3.81], "Nb–Al": [2.67, 2.72], "Al–Al": [2.68, 2.72]}}, "the first cell": {"vectors, Å": [[-7.791, 7.757, -8.44], [3.916, 11.63, 8.416], [11.666, 3.896, -8.405]], "atoms, Å": [["Al", 3.82, 11.66, -12.64], ["Al", -5.89, 7.81, -6.35], ["Al", 11.63, 5.85, -6.32], ["Al", -1.92, 9.68, -8.37], ["Al", 0.03, 9.7, -10.49], ["Al", -1.89, 11.62, -10.5], ["Al", -3.9, 7.79, -4.26], ["Al", -1.96, 7.76, -6.27], ["Al", -3.97, 9.71, -6.32], ["Al", 9.69, 9.67, -8.45], ["Al", -0.08, 5.77, -2.16], ["Al", -1.97, 7.72, -2.18], ["Al", 0.02, 7.71, -4.18], ["Al", 1.98, 7.76, -6.23], ["Al", 0.06, 9.7, -6.22], ["Al", 1.96, 9.68, -8.37], ["Al", 3.82, 9.7, -10.54], ["Al", 1.93, 11.64, -10.49], ["Al", 11.61, 7.76, -4.16], ["Al", 1.88, 3.86, 2.08], ["Al", 11.62, 9.68, -6.33], ["Al", 1.94, 5.78, -0.05], ["Al", 3.95, 5.77, -2.06], ["Al", 1.96, 7.7, -2.09], ["Al", 1.92, 5.68, -4.19], ["Al", 3.9, 7.72, -4.12], ["Al", 5.85, 7.77, -6.28], ["Al", 3.93, 9.68, -6.26], ["Al", 5.83, 9.68, -8.44], ["Al", 7.77, 9.69, -10.56], ["Al", 5.8, 11.66, -10.54], ["Al", 5.8, 9.75, -12.67], ["Al", -3.9, 11.66, -4.24], ["Al", -1.95, 11.62, -6.27], ["Al", 3.83, 5.75, 2.09], ["Al", -1.95, 13.54, -8.33], ["Al", 0.0, 13.55, -10.45], ["Al", 5.91, 7.75, -2.02], ["Al", 7.78, 7.78, -4.16], ["Al", 9.7, 7.77, -6.31], ["Al", 7.77, 9.69, -6.3], ["Al", 2.0, 13.56, -8.33], ["Al", 3.85, 13.56, -10.49], ["Al", 9.65, 7.76, -2.02], ["Al", -1.95, 9.66, -0.07], ["Al", 0.04, 9.66, -2.08], ["Al", -1.95, 11.63, -2.15], ["Al", -1.95, 9.73, -4.22], ["Al", 0.04, 11.58, -4.1], ["Al", 2.0, 11.57, -6.24], ["Al", 0.04, 13.55, -6.24], ["Al", 11.66, 11.69, -4.18], ["Al", 1.88, 7.7, 2.08], ["Al", -0.03, 9.64, 2.09], ["Al", 1.96, 9.68, 0.05], ["Al", 3.95, 9.73, -2.02], ["Al", 2.02, 11.63, -2.03], ["Al", 3.92, 11.68, -4.17], ["Al", 5.86, 11.62, -6.31], ["Al", 3.94, 13.55, -6.31], ["Al", 5.8, 13.58, -8.43], ["Al", 7.72, 13.57, -10.57], ["Al", 5.85, 15.52, -10.54], ["Al", 5.91, 17.49, -8.48], ["Al", -3.92, 13.57, -2.19], ["Al", 13.63, 11.65, -2.14], ["Al", 3.89, 7.69, 4.12], ["Al", -1.94, 15.5, -6.3], ["Al", 3.86, 9.68, 2.1], ["Al", 3.9, 7.73, 0.04], ["Al", 5.84, 9.68, 0.12], ["Al", 7.76, 9.71, -2.01], ["Al", 5.88, 11.66, -2.07], ["Al", 7.78, 11.62, -4.19], ["Al", 9.7, 11.61, -6.32], ["Al", 7.79, 13.54, -6.36], ["Al", 0.03, 15.6, -4.22], ["Al", 1.97, 15.53, -6.3], ["Al", 0.06, 17.48, -6.28], ["Al", 9.68, 9.71, 0.04], ["Al", 11.64, 9.72, -2.06], ["Al", 9.64, 11.67, -2.07], ["Al", -1.91, 13.58, -0.13], ["Al", 0.07, 13.63, -2.12], ["Al", -1.93, 15.57, -2.22], ["Al", -1.86, 13.57, -4.22], ["Al", 11.66, 15.49, -4.26], ["Al", 1.93, 11.66, 2.07], ["Al", -0.01, 13.62, 2.0], ["Al", 0.02, 11.62, -0.03], ["Al", 1.96, 13.63, -0.07], ["Al", 3.98, 13.6, -2.12], ["Al", 2.02, 15.59, -2.14], ["Al", 1.89, 13.58, -4.17], ["Al", 3.95, 15.5, -4.27], ["Al", 5.94, 15.51, -6.36], ["Al", 3.95, 17.46, -6.38], ["Al", 3.92, 15.64, -8.43], ["Al", 13.59, 13.6, -0.08], ["Al", 3.88, 9.74, 6.23], ["Al", 13.59, 15.59, -2.16], ["Al", 2.04, 9.71, 4.16], ["Al", 3.87, 11.71, 4.14], ["Al", 5.86, 11.69, 2.18], ["Al", 3.83, 13.62, 2.09], ["Al", 5.87, 13.62, 0.04], ["Al", 7.77, 13.62, -2.08], ["Al", 5.87, 15.54, -2.12], ["Al", 7.79, 15.54, -4.23], ["Al", 9.68, 15.51, -6.37], ["Al", 7.81, 17.47, -6.4], ["Al", -1.94, 17.51, -0.09], ["Al", 0.1, 17.5, -2.16], ["Al", 5.87, 11.68, 6.25], ["Al", 5.82, 9.74, 4.2], ["Al", 0.07, 19.4, -4.21], ["Al", 9.75, 11.66, 2.11], ["Al", 7.89, 13.61, 2.14], ["Al", 9.76, 13.59, -0.01], ["Al", 11.65, 13.61, -2.13], ["Al", 9.71, 15.55, -2.11], ["Al", 3.97, 19.41, -4.26], ["Al", 5.92, 19.41, -6.39], ["Al", 11.72, 13.62, 2.05], ["Al", 3.87, 19.3, -8.46], ["Al", 11.62, 19.41, -4.26], ["Al", 1.93, 15.53, 2.05], ["Al", -3.89, 5.84, -6.37], ["Al", 2.0, 17.48, -0.01], ["Al", 3.96, 17.48, -2.1], ["Al", 2.05, 19.4, -2.11], ["Al", 9.69, 5.85, -8.44], ["Al", -0.09, 1.95, -2.16], ["Al", -2.01, 3.86, -2.16], ["Al", -0.06, 3.84, -4.24], ["Al", 5.87, 15.51, 2.16], ["Al", -0.05, 5.82, -6.29], ["Al", 1.96, 5.85, -8.36], ["Al", 7.78, 17.46, -2.12], ["Al", 1.95, 7.76, -10.52], ["Al", 7.78, 19.39, -4.25], ["Al", 9.71, 19.39, -6.39], ["Al", 7.75, 21.39, -6.38], ["Al", 1.92, 1.94, -0.04], ["Al", -3.78, 9.68, -10.54], ["Al", 1.95, 3.83, -2.15], ["Al", 5.87, 13.59, 4.22], ["Al", 3.96, 3.85, -4.17], ["Al", 5.88, 3.91, -6.29], ["Al", 3.97, 5.83, -6.26], ["Al", 5.82, 5.83, -8.41], ["Al", 11.65, 17.46, -2.15], ["Al", 5.8, 7.72, -10.55], ["Al", 0.02, 11.67, -12.62], ["Al", 9.71, 3.93, -6.33], ["Al", 7.77, 5.85, -6.3], ["Nb", 3.89, 11.66, 8.35], ["Nb", -1.83, 9.7, -12.65], ["Nb", -3.89, 7.77, -8.44], ["Nb", -2.02, 5.76, -4.25], ["Nb", 0.03, 7.77, -8.35], ["Nb", 1.92, 9.71, -12.67], ["Nb", -0.04, 3.86, -0.07], ["Nb", 3.9, 7.76, -8.41], ["Nb", -3.9, 11.56, -8.44], ["Nb", 5.89, 5.84, -4.14], ["Nb", 7.74, 7.76, -8.44], ["Nb", 9.71, 5.85, -4.15], ["Nb", 0.03, 11.61, -8.31], ["Nb", -0.05, 7.69, -0.05], ["Nb", 2.04, 9.68, -4.09], ["Nb", 3.9, 11.59, -8.41], ["Nb", 5.73, 13.6, -12.63], ["Nb", 13.51, 9.66, -4.2], ["Nb", 5.84, 9.69, -4.14], ["Nb", 7.76, 11.6, -8.48], ["Nb", 0.01, 15.47, -8.33], ["Nb", 9.71, 9.7, -4.14], ["Nb", 3.96, 11.69, 0.07], ["Nb", 5.91, 13.6, -4.24], ["Nb", 7.8, 15.49, -8.5], ["Nb", 7.74, 11.68, 0.09], ["Nb", 9.66, 13.6, -4.22], ["Nb", -0.01, 15.6, -0.09], ["Nb", 2.1, 17.51, -4.26], ["Nb", 1.84, 13.61, 4.13], ["Nb", 3.96, 15.55, 0.0], ["Nb", 5.86, 17.47, -4.28], ["Nb", 7.83, 19.48, -8.52], ["Nb", 7.8, 15.55, 0.05], ["Nb", 9.72, 17.46, -4.28], ["Nb", 11.68, 15.56, -0.03]]}, "notes_on_the_results": {"doubts": ["The perfect crystal has few or slow carriers, which so few k-points sample poorly, so with few or weak defects the value may be off severalfold."]}, "run_times": ["relaxations with the learned potential PET-MAD, and not DFT, 4 runs (192 atoms): 23 to 30 s each on 4 vCPUs (Intel Xeon).", "PBEsol relaxation, in VASP, 4 runs (192 atoms): 387 to 1,350 s each on 32 vCPUs (AMD EPYC).", "r²SCAN single point with optical matrix elements, in VASP, 6 runs (192 atoms): 1,025 to 1,735 s each on 32 vCPUs (AMD EPYC, Intel Xeon).", "PBEsol single point with optical matrix elements, in VASP, 6 runs (192 atoms): 732 to 1,274 s each on 32 vCPUs (AMD EPYC, Intel Xeon).", "LDA single point with optical matrix elements, in VASP, 6 runs (192 atoms): 772 to 10,909 s each on 32 vCPUs (AMD EPYC, Intel Xeon)."]}